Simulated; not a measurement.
{"formula": "SrMnGe3", "space_group": "P6_3/mmc", "property": "electric field gradients and quadrupole couplings", "method": {"name": "r²SCAN", "program": "dft", "known_error": "In our tests on 74 crystals, none a known magnet or with a U, 83 quadrupole couplings lay typically 10% from the measured ones, but small ones can be far off, and in four salts with nearly degenerate d orbitals Fe's Mössbauer splittings were mostly 1.6 to 3 times too large."}, "notes": ["The gradients are for atoms at rest. Vzz is the tensor's principal value of largest size. A coupling is the size of eQVzz/h, for the isotope's tabulated quadrupole moment Q (Stone, IAEA, INDC(NDS)-0833, 2021).", "The gradients are those of the magnetic state, whose order, uneven filling of the orbitals or slight distortion can give a site a gradient or an asymmetry that the structure's symmetry forbids. Where it makes a site's atoms differ, the largest is given. An NQR line leaves out the hyperfine field of that order, which would split it.", "The remaining notes are on the crystal's structure and ground state.", "r²SCAN can give a metal moments that are too large, or that the real one lacks, and can choose the wrong order."], "caution": "Some of these results are doubtful; see the notes after them.", "values": {"sites": {"Sr": {"Vzz_1e21_V_per_m2": 1.54, "asymmetry": 0.0, "isotope": "87Sr", "quadrupole_coupling_size_MHz": 11.3, "highest_NQR_line_MHz": 1.89}, "Mn": {"Vzz_1e21_V_per_m2": -1.35, "asymmetry": 0.0, "Vzz_axis": "along c", "isotope": "55Mn", "quadrupole_coupling_size_MHz": 10.7, "highest_NQR_line_MHz": 3.22}, "Ge": {"Vzz_1e21_V_per_m2": 1.83, "asymmetry": 0.93, "isotope": "73Ge", "quadrupole_coupling_size_MHz": 8.67, "highest_NQR_line_MHz": 1.34}}}, "structure": {"cell": {"a": 6.211, "c": 5.935}, "sites": [["Sr", "2c", "1/3", "2/3", 0.25], ["Mn", "2a", 0, 0, 0], ["Ge", "6h", 0.8055, 0.611, 0.25]], "relaxed_in": "r²SCAN", "starting_structure": "a calculated one from the Alexandria database"}, "ground_state": {"method": "r²SCAN", "program": "dft", "energy_above_hull_meV_per_atom": 93, "magnetic_order": "ferromagnetic"}, "notes_on_the_results": {"notes": ["By Löwdin's projections, Mn's d orbitals hold 5.74 electrons, and dxy + dx²−y² − (dxz + dyz)/2 − dz² is −0.09, with z along the axis of Vzz. These counts move charge from anions to cations, so they compare only between sites with like neighbours, and to about 0.03 electron. A positive imbalance makes Vzz more positive, but uneven p orbitals, which aren't counted, often outweigh it.", "At Sr and Ge, a coarser mesh of k-points may change the gradient by up to a quarter, or by 0.04 × 10²¹ V/m² where it is small.", "Where the asymmetry is near 1, Vzz's sign and axis say little."]}, "run_times": {"this_property": ["r²SCAN single point with electric field gradients, 2 runs (10 atoms, spin-polarised): 39 s (1,100 k-points) and 40 s (2,366 k-points) on 16 vCPUs (AMD EPYC).", "r²SCAN single point (10 atoms, 576 k-points, spin-polarised): 28 s on 16 vCPUs (AMD EPYC).", "Together these used 29 vCPU-minutes."]}}